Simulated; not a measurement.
{"formula": "Mo3Te4Se2", "space_group": "P-6m2", "property": "effective masses", "method": {"name": "r²SCAN+rVV10 without spin–orbit coupling or phonons, as the bare bands' conductivity masses, averaged over each edge's carriers at 300 K", "program": "The DFT code and BoltzTraP2 26.3.1", "known_error": "In our tests against HSE06 with spin–orbit coupling, r²SCAN's mean masses were 8% off for the electrons of 12 semiconductors and 13% off for the holes of nine, which were mostly too light."}, "notes": ["A carrier's mass is the harmonic mean over directions.", "The distance to the next band is the least at one k-point, among the states within 0.1 eV of the edge.", "Spin–orbit coupling on its heavy atoms can change the masses markedly.", "Values are capped at 50 mₑ. A heavier mass is only rough, and the interpolation's noise can make it far too light.", "The remaining notes are on the crystal's structure and ground state.", "With spin–orbit coupling a gap in r²SCAN+rVV10 is usually too narrow, so it needn't be nearer the real one than the gap without."], "caution": "The crystal's structure or ground state is in some doubt; see the notes after the results.", "structure": {"cell": {"a": 3.457, "c": 21.454}, "sites": [["Mo", "1a", 0, 0, 0], ["Mo", "2h", "1/3", "2/3", 0.3162], ["Te", "2g", 0, 0, 0.2311], ["Te", "2g", 0, 0, 0.4014], ["Se", "2h", "1/3", "2/3", 0.0751]], "relaxed_in": "r²SCAN+rVV10", "starting_structure": "a calculated one from the Alexandria database"}, "values": {"electron_mass_mₑ": 0.69, "electron_masses_by_direction_mₑ": {"in the ab plane": 0.46, "along c": "over 50"}, "electron_density_of_states_mass_mₑ": 1.5, "effective_density_of_conduction_states_at_300_K_per_cm3": 4.4e+19, "conduction_bottom_at": "H", "distance_to_the_next_conduction_band_eV": 0.89, "hole_mass_mₑ": 1.3, "hole_masses_by_direction_mₑ": {"in the ab plane": 0.87, "along c": 26}, "hole_density_of_states_mass_mₑ": 2.2, "effective_density_of_valence_states_at_300_K_per_cm3": 8.4e+19, "valence_top_at": "H", "distance_to_the_next_valence_band_eV": 0.03}, "ground_state": {"method": "r²SCAN+rVV10", "program": "dft", "energy_above_hull_meV_per_atom": 39, "magnetic_order": "none"}, "notes_on_the_results": {"notes": ["Electrons, whose edge lies at H: 0.46 mₑ in the ab plane and over 100000 along c, with a harmonic mean of 0.69. Their density-of-states mass, with all bands and valleys, is 1.45 mₑ. At the edge's own wavevector, the next band lies 0.95 eV higher. Among the states within 0.1 eV of the edge, that vertical distance falls to about 0.89 eV.", "The remaining notes are on the crystal's structure and ground state.", "In r²SCAN+rVV10, a gap as narrow as this crystal's is often half the real one, or less."]}, "run_times": {"this_property": ["r²SCAN+rVV10 single point with band energies, 2 runs (9 atoms, 162 k-points): 12 s (bands at 1 k-point) and 23 s (bands at 38 k-points) on 4 vCPUs (AMD EPYC).", "r²SCAN+rVV10 single point with band energies, 4 runs (9 atoms, 162 k-points): from 13 s (bands at 101 k-points) to 30 s (bands at 320 k-points) on 16 vCPUs (AMD EPYC), summing to 77 s.", "BoltzTraP2, band interpolation and Boltzmann transport (9 atoms, 4 bands, 178 irreducible k-points): 5 s on 4 vCPUs (AMD EPYC).", "Together these used 23 vCPU-minutes."]}}